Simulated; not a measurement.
{"formula": "RbScSiO4", "space_group": "P2_1/m", "property": "electric field gradients and quadrupole couplings", "method": {"name": "r²SCAN", "program": "dft", "known_error": "In our tests on 74 crystals, 83 quadrupole couplings of various elements lay typically 10% from the measured ones, and within 25% four times in five, though small ones can be far off."}, "notes": ["The gradients are for atoms at rest. Vzz is the tensor's principal value of largest size. A coupling is the size of eQVzz/h, for the isotope's tabulated quadrupole moment Q (Stone, IAEA, INDC(NDS)-0833, 2021). A site's number counts its element's sites in the structure's order.", "The remaining notes are on the crystal's structure and ground state.", "The gap in r²SCAN is typically 20 to 30% too narrow, by our tests."], "caution": "Some of these results are doubtful; see the notes after them.", "values": {"sites": {"Rb": {"Vzz_1e21_V_per_m2": -8.07, "asymmetry": 0.55, "isotope": "87Rb", "quadrupole_coupling_size_MHz": 26.1, "highest_NQR_line_MHz": 13.7}, "Sc": {"Vzz_1e21_V_per_m2": -3.59, "asymmetry": 0.57, "Vzz_axis": "at 24° to its shortest bond (to O)", "isotope": "45Sc", "quadrupole_coupling_size_MHz": 19.1, "highest_NQR_line_MHz": 3.96}, "Si": {"Vzz_1e21_V_per_m2": -2.4, "asymmetry": 0.84}, "O1": {"Vzz_1e21_V_per_m2": 3.7, "asymmetry": 0.59, "isotope": "17O", "quadrupole_coupling_size_MHz": 2.29, "highest_NQR_line_MHz": 0.647}, "O2": {"Vzz_1e21_V_per_m2": 2.51, "asymmetry": 0.49, "isotope": "17O", "quadrupole_coupling_size_MHz": 1.55, "highest_NQR_line_MHz": 0.447}, "O3": {"Vzz_1e21_V_per_m2": 3.36, "asymmetry": 0.1, "isotope": "17O", "quadrupole_coupling_size_MHz": 2.08, "highest_NQR_line_MHz": 0.623}}}, "structure": {"cell": {"a": 5.273, "b": 5.561, "c": 7.541, "beta": 109.46}, "sites": [["Rb", "2e", 0.1932, 0.25, 0.4375], ["Sc", "2e", 0.2965, 0.25, 0.968], ["Si", "2e", 0.7499, 0.25, 0.8518], ["O", "2e", 0.9336, 0.25, 0.7179], ["O", "2e", 0.9702, 0.25, 0.0613], ["O", "4f", 0.4614, 0.5253, 0.1666]], "relaxed_in": "r²SCAN", "starting_structure": "a calculated one from the Alexandria database"}, "ground_state": {"method": "r²SCAN", "program": "dft", "energy_above_hull_meV_per_atom": 69, "magnetic_order": "none"}, "notes_on_the_results": {"notes": ["Where the asymmetry is near 1, Vzz's sign and axis say little."]}, "run_times": {"this_property": ["r²SCAN single point with electric field gradients (14 atoms, 200 k-points): 10 s on 4 vCPUs (AMD EPYC)."]}}